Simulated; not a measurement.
{"material": "amorphous Si₆₃N₂₂H₁₅ at 2.048 g/cm³", "family": "covalent amorphous films", "design": {"base": "Si", "second": "N", "second_percent": 22, "third": "H", "third_percent": 15, "fourth": null, "fourth_percent": 0, "packing": 83}, "nominal_atomic_percent": {"H": 15.0, "N": 22.0, "Si": 63.0}, "method": "One cell of this glass, which learned potentials quenched from the melt and DFT then relaxed. One cell's values scatter about the glass's. Springs hindered gas molecules from forming while it was hot, and where there is Si they also hinder any O from bonding to C or H. The density is an input. So fast a quench leaves far more dangling bonds than a real film has, and the composition may really crystallise or unmix. VASP then calculated the cells in r²SCAN+rVV10 at one k-point, without spin. A cell counts as relaxed if no force is over 0.15 eV/Å. A learned potential proposes how the ions follow a strain or a field, and directions in which it slides are pinned. That can leave one cell's modulus a fifth too high. The moduli are Voigt's averages, an upper bound. Neighbours are counted within 0.4 Å of the sum of their covalent radii but not across four-membered rings, and their means are over the atoms other than hydrogen. The mean bond length averages each kind of bond's median, and leaves out bonds to hydrogen. The formation energy is from the elements' crystals and molecules, whose runs had their own cutoff and k-meshes, with no correction. The electrons' responses are plain r²SCAN's. The spectrum is of independent electrons on a finer mesh, with the empty bands raised by HSE06's shift. The index is at 633 nm, from ε∞ in a finite field, with that spectrum's dispersion. A defect's absorption can pull a cell's index below √ε∞.", "check_against_measurements": {"summary": "Against measurements on deposited films, at their measured densities, this method's mean error, and its root-mean-square error in a change, were: Young's modulus 15% high and 31% (9 cases, and 4 with no value); index 31% high and 76% (10 cases, and 7 with no value); dielectric constant κ 4% low and 23% (13 cases, and 1 with no value). Over amorphous materials of all sorts, they were 1% high and 2% for 50 bond lengths, and 1% high and 13% for 53 coordination numbers. The index did no better than predicting no change. No formation energy or thermal conductivity was compared.", "properties": {"Young's modulus": {"bar": "missed, with an error in a change of 31%, against a bar of 22% and 143% for predicting no change", "least_change_taken_as_resolved": "37%"}, "dielectric constant κ": {"bar": "missed, with an error in a change of 23%, against a bar of 15% and 40% for predicting no change", "least_change_taken_as_resolved": "27%"}, "mean bond length": {"bar": "missed, with an error in a change of 2.7% among films, against a bar of 2% and 22% for predicting no change", "least_change_taken_as_resolved": "4%"}, "mean coordination number": {"bar": "missed, with an error in a change of 13% (15% among films), against a bar of 10% and 69% for predicting no change", "least_change_taken_as_resolved": "17%"}}, "failed": {"refractive index": "an error in a change of 76%, against a bar of 3.5% and 18% for predicting no change"}}, "atoms_in_the_cell": {"H": 17, "N": 25, "Si": 72}, "density_g_per_cm3": 2.048, "youngs_modulus_gpa": 98.857, "mean_coordination": 3.68, "mean_bond_length_angstrom": 2.121, "formation_energy_ev_per_atom": -0.213, "pressure_gpa": -4.184, "static_dielectric_constant": 10.692, "refractive_index": 3.218, "bulk_modulus_gpa": 55.442, "shear_modulus_gpa": 41.094, "electronic_dielectric_constant": 8.377, "hse06_gap_between_levels_at_gamma_ev": 0.926, "failures": [], "structure_from_the_learned_potential": {"cubic_cell_side_angstrom": 12.466, "positions_angstrom": {"H": [[9.285, 0.493, 1.261], [4.306, 1.042, 12.017], [7.211, 2.11, 0.274], [8.515, 3.978, 1.276], [4.529, 2.924, 9.872], [2.01, 3.317, 0.449], [4.609, 3.288, 1.246], [12.228, 2.352, 7.203], [11.719, 3.34, 4.592], [10.759, 2.081, 0.051], [1.554, 3.113, 5.183], [2.164, 5.607, 0.928], [3.205, 4.933, 9.025], [6.106, 1.241, 1.857], [5.288, 3.057, 6.737], [1.604, 1.026, 4.312], [6.136, 7.379, 7.014]], "N": [[4.583, 7.202, 4.526], [6.525, 9.617, 4.558], [6.124, 1.806, 2.703], [1.697, 7.102, 5.898], [9.85, 12.352, 1.865], [5.573, 4.412, 3.447], [3.414, 2.655, 3.479], [9.063, 2.201, 3.122], [9.76, 7.37, 2.807], [4.521, 9.124, 2.595], [6.876, 7.545, 2.657], [7.655, 12.217, 3.775], [1.058, 4.478, 3.052], [3.23, 5.122, 4.772], [11.806, 1.992, 2.467], [2.255, 7.135, 2.988], [12.314, 6.623, 1.449], [10.837, 7.633, 11.765], [10.733, 4.571, 2.505], [1.297, 7.848, 11.65], [6.298, 5.247, 5.652], [7.219, 2.616, 5.026], [11.541, 0.398, 8.864], [7.993, 7.446, 5.17], [8.302, 5.031, 3.661]], "Si": [[1.324, 5.941, 2.094], [4.906, 5.487, 4.623], [7.183, 6.512, 6.408], [10.147, 10.043, 5.291], [1.755, 10.866, 9.361], [6.137, 11.261, 4.056], [7.679, 3.711, 8.531], [1.96, 0.177, 7.86], [0.542, 11.714, 6.107], [0.214, 1.685, 8.462], [2.313, 3.821, 4.144], [5.168, 8.132, 11.775], [2.818, 6.794, 4.592], [5.961, 2.532, 9.681], [8.251, 6.827, 3.539], [7.886, 11.683, 8.864], [12.008, 3.614, 3.166], [10.784, 12.333, 5.295], [0.872, 5.664, 6.771], [9.905, 0.386, 9.515], [10.932, 5.757, 8.243], [11.761, 7.912, 8.789], [4.284, 12.098, 7.498], [4.182, 11.951, 5.202], [4.906, 3.056, 2.67], [10.202, 9.124, 3.107], [10.279, 8.674, 10.452], [7.066, 11.675, 11.157], [10.463, 1.118, 3.191], [9.143, 3.901, 2.615], [6.698, 2.555, 6.71], [2.899, 8.577, 2.179], [10.675, 6.16, 1.817], [3.014, 0.995, 3.823], [5.033, 10.763, 2.059], [3.035, 12.079, 1.952], [1.74, 5.25, 9.049], [6.894, 8.234, 0.992], [12.326, 7.878, 0.197], [0.507, 3.428, 10.096], [2.223, 10.498, 4.988], [11.792, 9.668, 7.083], [2.934, 10.833, 11.352], [2.67, 8.907, 8.496], [10.792, 4.408, 10.338], [11.951, 11.179, 9.182], [4.848, 9.953, 8.429], [12.036, 9.782, 1.702], [8.615, 11.156, 2.592], [11.975, 1.538, 0.764], [5.149, 10.316, 10.717], [2.936, 0.508, 12.287], [7.585, 7.025, 11.614], [1.601, 10.382, 2.734], [7.119, 10.588, 0.849], [7.525, 1.52, 3.705], [1.359, 7.435, 9.904], [9.154, 2.572, 10.039], [7.87, 9.16, 5.619], [1.378, 2.29, 12.04], [5.621, 8.324, 3.664], [8.199, 7.906, 9.54], [7.209, 9.519, 7.99], [6.245, 0.762, 8.095], [8.551, 5.924, 8.19], [2.781, 8.591, 12.289], [6.986, 4.24, 4.441], [10.428, 11.023, 11.011], [1.543, 8.755, 6.451], [9.893, 6.123, 12.024], [7.296, 1.621, 11.339], [11.217, 11.726, 0.694]]}}, "structure_relaxed_by_dft": {"cubic_cell_side_angstrom": 12.466, "positions_angstrom": {"H": [[9.279, 0.516, 1.236], [4.329, 1.04, 12.023], [7.189, 2.187, 0.294], [8.516, 3.925, 1.271], [4.52, 2.963, 9.86], [2.037, 3.316, 0.48], [4.622, 3.292, 1.217], [12.264, 2.384, 7.21], [11.761, 3.32, 4.587], [10.779, 2.125, 0.01], [1.554, 3.07, 5.144], [2.164, 5.607, 0.881], [3.179, 4.945, 9.052], [6.151, 1.265, 1.831], [5.299, 3.043, 6.776], [1.642, 0.98, 4.319], [6.15, 7.382, 7.048]], "N": [[4.579, 7.205, 4.532], [6.534, 9.616, 4.553], [6.148, 1.812, 2.691], [1.63, 7.121, 5.854], [9.856, 12.364, 1.83], [5.568, 4.409, 3.455], [3.437, 2.657, 3.479], [9.083, 2.178, 3.137], [9.773, 7.361, 2.823], [4.534, 9.116, 2.59], [6.881, 7.545, 2.66], [7.66, 12.201, 3.77], [1.071, 4.482, 3.027], [3.223, 5.134, 4.753], [11.815, 1.991, 2.441], [2.278, 7.131, 2.955], [12.31, 6.627, 1.439], [10.8, 7.634, 11.785], [10.735, 4.559, 2.51], [1.26, 7.859, 11.636], [6.298, 5.258, 5.647], [7.211, 2.607, 5.029], [11.55, 0.403, 8.871], [7.985, 7.437, 5.17], [8.298, 5.016, 3.652]], "Si": [[1.336, 5.939, 2.063], [4.899, 5.492, 4.622], [7.19, 6.507, 6.426], [10.149, 10.038, 5.309], [1.728, 10.84, 9.378], [6.138, 11.264, 4.074], [7.703, 3.701, 8.521], [1.944, 0.162, 7.878], [0.549, 11.659, 6.09], [0.212, 1.698, 8.472], [2.314, 3.824, 4.135], [5.142, 8.104, 11.797], [2.798, 6.809, 4.584], [5.952, 2.574, 9.692], [8.25, 6.814, 3.543], [7.856, 11.684, 8.914], [12.025, 3.607, 3.158], [10.759, 12.369, 5.332], [0.827, 5.544, 6.682], [9.897, 0.394, 9.495], [10.998, 5.753, 8.219], [11.719, 7.909, 8.865], [4.259, 12.113, 7.541], [4.214, 11.982, 5.237], [4.919, 3.059, 2.649], [10.234, 9.11, 3.129], [10.229, 8.698, 10.472], [7.027, 11.711, 11.195], [10.49, 1.092, 3.189], [9.148, 3.875, 2.614], [6.713, 2.543, 6.714], [2.904, 8.582, 2.163], [10.675, 6.155, 1.826], [3.055, 1.0, 3.835], [5.051, 10.755, 2.075], [3.057, 12.079, 1.968], [1.713, 5.252, 9.005], [6.86, 8.232, 0.996], [12.299, 7.895, 0.199], [0.512, 3.442, 10.101], [2.272, 10.508, 4.977], [11.774, 9.657, 7.129], [2.909, 10.838, 11.362], [2.66, 8.894, 8.517], [10.774, 4.429, 10.36], [11.934, 11.162, 9.147], [4.845, 9.948, 8.43], [12.042, 9.811, 1.679], [8.65, 11.162, 2.593], [11.98, 1.56, 0.731], [5.122, 10.321, 10.728], [2.95, 0.516, 12.299], [7.518, 6.969, 11.592], [1.609, 10.387, 2.73], [7.124, 10.584, 0.867], [7.536, 1.507, 3.709], [1.321, 7.41, 9.892], [9.148, 2.563, 10.056], [7.871, 9.155, 5.611], [1.405, 2.311, 12.042], [5.624, 8.322, 3.674], [8.199, 7.894, 9.54], [7.209, 9.523, 7.999], [6.225, 0.772, 8.137], [8.603, 5.915, 8.183], [2.749, 8.588, 12.27], [6.978, 4.239, 4.443], [10.385, 11.038, 10.978], [1.593, 8.755, 6.446], [9.871, 6.113, 12.033], [7.274, 1.666, 11.367], [11.234, 11.751, 0.638]]}}, "run_times": ["melt and quenches on learned NEPs in LAMMPS, and an anneal on PET-MAD-S 1.6, 6 runs (113 to 114 atoms): 2,603 to 6,301 s each on 4 vCPUs (AMD EPYC, Intel Xeon).", "r²SCAN+rVV10 relaxation in VASP, 6 runs (113 to 114 atoms): 687 to 2,505 s each on 16 vCPUs (AMD EPYC).", "r²SCAN response to a field in VASP, 4 runs (113 to 114 atoms): 2,425 to 3,108 s each on 16 vCPUs (AMD EPYC).", "r²SCAN+rVV10 force constants in VASP, 3 runs (113 to 114 atoms): 1,004 to 1,307 s each on 16 vCPUs (AMD EPYC).", "r²SCAN+rVV10 elastic constants in VASP, 6 runs (113 to 114 atoms): 1,126 to 2,135 s each on 16 vCPUs (AMD EPYC, Intel Xeon).", "HSE06 levels in VASP, 4 runs (113 to 114 atoms): 142 to 451 s each on 16 vCPUs (AMD EPYC).", "r²SCAN optical spectrum in VASP, 4 runs (113 to 114 atoms): 458 to 951 s each on 16 vCPUs (AMD EPYC, Intel Xeon).", "r²SCAN+rVV10 force constants in VASP, with no result: 951 s on 16 vCPUs (AMD EPYC)."]}